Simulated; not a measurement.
{"formula": "SrIn2O4", "space_group": "Pnma", "property": "infrared spectrum", "method": {"name": "r²SCAN, from the harmonic vibrations at Γ and the Born charges", "program": "dft", "known_error": "In our tests of r²SCAN on 200 measured infrared and Raman lines of 41 crystals, half of the frequencies were within 1.6% and nine in ten within 7%, soft ones worst, but no intensity was compared with a measurement."}, "notes": ["By symmetry, the optical modes are 14Ag + 7B1g + 14B2g + 7B3g, seen in Raman spectra alone; 13B1u + 6B2u + 13B3u, seen in infrared spectra alone; and 7Au, seen in neither.", "The lines are at their harmonic, transverse frequencies. Stability away from Γ wasn't calculated. Only some are described one by one, mostly the strongest. Intensities are areas, averaged over directions and for a mole of the formula as it's written. A relative one has the largest as 100, and is null where symmetry forbids the line. Brackets give the direction of the field that is absorbed. Only the main shares of the kinetic energy are given. A line with no motion named may still stretch bonds.", "The remaining notes are on the crystal's structure and ground state.", "The gap in r²SCAN is typically 20 to 30% too narrow, by our tests."], "structure": {"cell": {"a": 9.85, "b": 3.276, "c": 11.531}, "sites": [["Sr", "4c", 0.2442, 0.25, 0.1526], ["In", "4c", 0.0695, 0.25, 0.3887], ["In", "4c", 0.0812, 0.25, 0.8939], ["O", "4c", 0.0805, 0.25, 0.5745], ["O", "4c", 0.2933, 0.25, 0.8334], ["O", "4c", 0.3792, 0.25, 0.5211], ["O", "4c", 0.4774, 0.25, 0.2828]], "relaxed_in": "r²SCAN", "starting_structure": "a measured one from the Crystallography Open Database"}, "values": {"infrared_active_lines": 32, "strongest_line_cm-1": 316, "its_intensity_km_per_mol": 1311, "total_intensity_km_per_mol": 4552, "highest_polar_longitudinal_frequency_cm-1": 607, "lines": [{"frequency_cm-1": 71, "symmetry": "Au", "relative_intensity": null, "raman_active": false, "kinetic_energy": "In 68%, Sr 22%"}, {"frequency_cm-1": 181, "symmetry": "B3u (∥ a)", "relative_intensity": 12, "raman_active": false, "kinetic_energy": "Sr 58%, In 26%, O 15%"}, {"frequency_cm-1": 240, "symmetry": "B3u (∥ a)", "relative_intensity": 19, "raman_active": false, "kinetic_energy": "O 75%, In 19%"}, {"frequency_cm-1": 310, "symmetry": "B1u (∥ c)", "relative_intensity": 68, "raman_active": false, "kinetic_energy": "O 79%, In 20%"}, {"frequency_cm-1": 316, "symmetry": "B2u (∥ b)", "relative_intensity": 100, "raman_active": false, "kinetic_energy": "O 87%", "motion": "stretches In–O"}, {"frequency_cm-1": 332, "symmetry": "B3u (∥ a)", "relative_intensity": 59, "raman_active": false, "kinetic_energy": "O 88%", "motion": "stretches In–O"}, {"frequency_cm-1": 414, "symmetry": "B2u (∥ b)", "relative_intensity": 10, "raman_active": false, "kinetic_energy": "O 93%", "motion": "stretches In–O"}, {"frequency_cm-1": 433, "symmetry": "B1u (∥ c)", "relative_intensity": 28, "raman_active": false, "kinetic_energy": "O 94%", "motion": "stretches In–O"}, {"frequency_cm-1": 437, "symmetry": "B3u (∥ a)", "relative_intensity": 12, "raman_active": false, "kinetic_energy": "O 98%", "motion": "stretches In–O"}, {"frequency_cm-1": 604, "symmetry": "B2g", "relative_intensity": null, "raman_active": true, "kinetic_energy": "O 95%", "motion": "stretches In–O"}], "all_absorbing_lines_cm-1": [82, 87, 95, 104, 115, 121, 154, 157, 177, 181, 211, 215, 240, 249, 298, 302, 310, 316, 330, 332, 333, 397, 404, 414, 433, 437, 482, 497, 537, 552, 582, 583], "their_relative_intensities": [0, 0, 0, 1, 0, 0, 0, 2, 5, 12, 0, 0, 19, 0, 2, 1, 68, 100, 10, 59, 1, 5, 2, 10, 28, 12, 0, 2, 0, 0, 0, 3]}, "ground_state": {"method": "r²SCAN", "program": "dft", "energy_above_hull_meV_per_atom": 0, "magnetic_order": "none"}, "notes_on_the_results": {"notes": ["The Born charges, as means over directions and each element's atoms, are 2.51 for Sr, 3.28 for In and −2.26 for O."]}, "run_times": {"this_property": ["r²SCAN DFPT Γ-point phonons, permittivity and Born charges with their ground state (28 atoms, 48 k-points, 160-point k-mesh for the field's response in a reduced basis): 19 min on 16 vCPUs (Intel Xeon)."]}}